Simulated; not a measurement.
{"formula": "GeSbSe", "space_group": "C2/m", "property": "spin–orbit splittings at the band edges", "method": {"name": "r²SCAN with spin–orbit coupling", "program": "dft", "known_error": "In our tests on 11 semiconductors with no atom heavier than tellurium, r²SCAN's split-off energies were typically 5% under the measured ones (in Carrier and Wei, arXiv:cond-mat/0403409), while its gaps are usually too narrow, and its spin splittings have had only one test against measurement (Sakano et al., arXiv:1205.3005)."}, "notes": ["The bands, and so the gap, were made self-consistent with spin–orbit coupling, with no atom moved.", "The crystal has an inversion, which with time reversal keeps every level twofold, so no band's spins are split.", "Coordinates of k are in the reciprocal axes of the conventional cell."], "caution": "The crystal's structure or ground state is in some doubt; see the notes after the results.", "structure": {"cell": {"a": 11.634, "b": 4.14, "c": 7.057, "beta": 91}, "sites": [["Ge", "4i", 0.0553, 0, 0.2965], ["Sb", "4i", 0.3859, 0, 0.9215], ["Se", "4i", 0.1418, 0, 0.6065]], "relaxed_in": "r²SCAN+rVV10", "starting_structure": "a calculated one from the Alexandria database"}, "values": {"r²SCAN_gap_without_the_coupling_eV": 0.23, "r²SCAN_gap_with_the_coupling_eV": 0.23, "valence_top_at": "zone-boundary point k = (1, 0, −0.5)", "conduction_bottom_at": "zone-boundary point k = (0.5, 0.5, −0.5)", "valence_spin_splitting_meV": 0, "valence_spin_splitting_coefficient_α_eV_Å": 0, "conduction_spin_splitting_meV": 0, "conduction_spin_splitting_coefficient_α_eV_Å": 0}, "ground_state": {"method": "r²SCAN+rVV10", "program": "dft", "energy_above_hull_meV_per_atom": 66, "magnetic_order": "none"}, "notes_on_the_results": {"notes": ["Without the coupling, neither edge is a threefold level that lies clear of the other bands, so no split-off energy is given.", "The remaining notes are on the crystal's structure and ground state.", "Another structure of this formula, one built by analogy with a form of GeAsSe, in space group Pnna, lies 52 meV per atom below the crystal.", "In r²SCAN+rVV10, a gap as narrow as this crystal's is often half the real one, or less."]}, "run_times": {"this_property": ["r²SCAN single point, 2 runs (6 atoms): 7 s (240 k-points) and 11 s (60 k-points) on 4 vCPUs.", "r²SCAN single point with band energies (6 atoms, 144 k-points, bands at 237 k-points): 7 s on 16 vCPUs (Intel Xeon).", "r²SCAN single point with band energies (6 atoms, 144 k-points, bands at 38 k-points): 10 s on 4 vCPUs (Intel Xeon 6975P-C).", "r²SCAN+SOC single point with band energies (6 atoms, 96 k-points, with a search for the band edges over many further k-points): 12 s on 16 vCPUs (AMD EPYC).", "Together these used 6.9 vCPU-minutes."]}}